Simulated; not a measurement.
{"formula": "TlMnInF6", "space_group": "P-31c", "property": "electric field gradients and quadrupole couplings", "method": {"name": "r²SCAN+U (U = 1.7 eV on Mn)", "program": "dft", "known_error": "In our tests on 74 crystals, none a known magnet or with a U, 83 quadrupole couplings lay typically 10% from the measured ones, but small ones can be far off, and in four salts with nearly degenerate d orbitals Fe's Mössbauer splittings were mostly 1.6 to 3 times too large."}, "notes": ["The gradients are for atoms at rest. Vzz is the tensor's principal value of largest size. A coupling is the size of eQVzz/h, for the isotope's tabulated quadrupole moment Q (Stone, IAEA, INDC(NDS)-0833, 2021).", "Spin–orbit coupling is left out, which can move the gradients at and beside Tl and In. In our tests it moved some heavy elements' by next to nothing, and Bi's in Bi₂Se₃ by over half.", "We haven't compared a gradient at Tl with measurement, so the known error doesn't cover it.", "The gradients are those of the magnetic state, whose order, uneven filling of the orbitals or slight distortion can give a site a gradient or an asymmetry that the structure's symmetry forbids. Where it makes a site's atoms differ, the largest is given. An NQR line leaves out the hyperfine field of that order, which would split it.", "The remaining notes are on the crystal's structure and ground state.", "In our tests on five chlorides and bromides, the gap in r²SCAN with a U was up to 1.5 eV too narrow. We have tested no fluoride, whose gap may be several eV too narrow.", "r²SCAN+U can choose the wrong magnetic order, or give one to a crystal that really has none."], "caution": "Some of these results are doubtful; see the notes after them.", "values": {"sites": {"Tl": {"Vzz_1e21_V_per_m2": -2.98, "asymmetry": 0.0}, "Mn": {"Vzz_1e21_V_per_m2": 1.64, "asymmetry": 0.0, "isotope": "55Mn", "quadrupole_coupling_size_MHz": 13.1, "highest_NQR_line_MHz": 3.93}, "In": {"Vzz_1e21_V_per_m2": 3.42, "asymmetry": 0.0, "Vzz_axis": "along c", "isotope": "115In", "quadrupole_coupling_size_MHz": 63.8, "highest_NQR_line_MHz": 10.6}, "F": {"Vzz_1e21_V_per_m2": 6.28, "asymmetry": 0.8}}}, "structure": {"cell": {"a": 5.7, "c": 11.592}, "sites": [["Tl", "2b", 0, 0, 0], ["Mn", "2c", "1/3", "2/3", 0.25], ["In", "2d", "2/3", "1/3", 0.25], ["F", "12i", 0.0055, 0.3832, 0.6525]], "relaxed_in": "r²SCAN+U (U = 1.7 eV on Mn)", "starting_structure": "a calculated one from the Alexandria database"}, "ground_state": {"method": "r²SCAN+U", "program": "dft", "energy_above_hull_meV_per_atom": 36, "magnetic_order": "ferromagnetic", "kind_of_order_is_decided_in_this_method": false}, "notes_on_the_results": {"notes": ["By Löwdin's projections, In's p orbital along the axis of Vzz holds 0.31 electrons, and the two across it 0.34 each on average. These counts move charge from anions to cations, so they compare only between sites with like neighbours, and to about 0.03 electron. In our tests an imbalance of under 0.2 electron followed the gradient poorly.", "Where the asymmetry is near 1, Vzz's sign and axis say little.", "The remaining notes are on the crystal's structure and ground state.", "The magnetic order is undecided, since the lowest states are too close to rank with confidence.", "The gap depends on the order: in r²SCAN+U and on the same k-points, another state, with opposed spins and no net moment, has a gap that is 0.14 eV wider."]}, "run_times": {"this_property": ["r²SCAN+U single point with electric field gradients (18 atoms, 150 k-points, spin-polarised): 31 s on 16 vCPUs (Intel Xeon).", "r²SCAN+U single point (18 atoms, 150 k-points, spin-polarised): 24 s on 16 vCPUs (Intel Xeon).", "Together these used 15 vCPU-minutes."]}}